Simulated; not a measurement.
{"formula": "LiBaB9O15", "space_group": "R-3c", "property": "relaxed structure and ground state", "method": {"name": "optB88-vdW", "program": "VASP 6.6.1", "in_general": "The crystal is relaxed with density functional theory in VASP, a plane-wave PAW code, using optB88-vdW, a nonlocal van der Waals functional, with spin. DFT starts from a learned potential's guess (PET-MAD or PET-OMat) where that lies near the starting structure, and from the starting structure too where the guess goes far. A few collinear magnetic orders are tried wherever a moment survives, and the relaxation keeps the starting symmetry unless such an order lowers it. All this is at 0 K, for perfectly ordered crystals, without zero-point energy, spin–orbit coupling or a Hubbard U. VASP gives the energies, forces and stresses, and our own optimiser moves the atoms and the cell, with the stress corrected for the finite cutoff."}, "structure": {"cell": {"a": 11.018, "c": 17.125}, "sites": [["Li", "6a", 0, 0, 0.25], ["Ba", "6b", 0, 0, 0], ["B", "18e", 0.4305, 0, 0.25], ["B", "36f", 0.0644, 0.2674, 0.1883], ["O", "18e", 0.1714, 0, 0.25], ["O", "36f", 0.0156, 0.2693, 0.9732], ["O", "36f", 0.1077, 0.5525, 0.793]], "relaxed_in": "optB88-vdW", "starting_structure": "a measured one from the Crystallography Open Database", "before_relaxation": {"space_group": "R-3c", "cell": {"a": 10.964, "c": 17.033}, "sites": [["Li", "6a", 0, 0, 0.25], ["Ba", "6b", 0, 0, 0], ["B", "18e", 0.4306, 0, 0.25], ["B", "36f", 0.0646, 0.268, 0.1887], ["O", "18e", 0.1716, 0, 0.25], ["O", "36f", 0.016, 0.2688, 0.9725], ["O", "36f", 0.1067, 0.5514, 0.7933]]}}, "values": {"volume_Å3_per_atom": 11.54, "density_g_per_cm3": 2.66, "formation_energy_eV_per_atom": -2.713, "band_gap_eV": 5.57, "least_direct_gap_eV": 5.57, "magnetic_order": "none"}, "measured": ["The calculation began from the structure of COD 4336051 (Wu et al., Inorganic Chemistry, 2013, doi:10.1021/ic4015465)."], "notes_on_the_results": {"notes": ["Relaxed LiBaB₉O₁₅: space group R-3c, 52 atoms in the primitive cell, 11.54 Å³ per atom, 2.66 g/cm³", "Neighbours: Li has 3 O at 1.89 Å [LiO₃ trigonal plane]. Ba has 12 O (6 at 2.92 and 6 at 3.05 Å). B1 has 4 O (2 at 1.47 and 2 at 1.49 Å). B2 has 3 O (2 at 1.36 and 1 at 1.41 Å). O1 has 2 B at 1.41 Å (120° apart) and 1 Li at 1.89 Å. O2 and O3 have 2 B at 1.36 to 1.49 Å (118 to 122° apart) and 1 Ba at 2.92 to 3.05 Å.", "Formation energy: −2.713 eV per atom, from bcc Li (space group Im-3m), bcc Ba (space group Im-3m), α-rhombohedral B (space group R-3m) and O₂ molecules.", "Magnetism: no moments survive from a start with parallel spins.", "Band gap (optB88-vdW): 5.57 eV, direct, at Γ."]}, "run_times": {"this_calculation": ["The learned potential PET-MAD, first guess at the structure, which DFT may not use (52 atoms): 15 s on 4 vCPUs (AMD EPYC).", "VASP, optB88-vdW single point, 2 runs (52 atoms): 3.4 min (3×3×3 k-mesh, spin-polarised, light settings) and 4.9 min (50 k-points) on 32 vCPUs (Intel Xeon).", "The learned potential PET-OMat, finite-difference Hessian to precondition DFT's relaxation (52 atoms): 10 s on 4 vCPUs (AMD EPYC).", "VASP, optB88-vdW relaxation (52 atoms, 3×3×3 k-mesh, 4 steps): 8.6 min on 32 vCPUs (AMD EPYC).", "VASP, optB88-vdW single point with band energies (52 atoms, 3×3×3 k-mesh, bands at 30 k-points): 6.5 min on 32 vCPUs (AMD EPYC).", "Together these used 12 vCPU-hours."]}}